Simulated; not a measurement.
{"formula": "MnAuSn2", "space_group": "P-3m1", "property": "relaxed structure and formation energy", "method": {"name": "r²SCAN", "program": "our DFT code", "known_error": "On magnetic metals in our tests, it missed measured formation enthalpies by 0.08 eV per atom and volumes by 2% on average. Its competing phases and elements may have used any of our builds. Put on one zero, their energies agreed within 0.13 meV per atom in nine of ten, but about one magnetic run in fifty ended in another state."}, "notes": ["A learned potential took the relaxation's first steps, and DFT finished it. No distortion of lower symmetry was looked for, except any that an order of spins or orbitals brings, so the crystal may be unstable against one.", "The values with spin–orbit coupling rest on a further run, with no atom moved and the spins started along c. All the others leave it out. In our tests on six compounds, our DFT code and VASP differed by 0.01 eV per atom on average in the coupling's effect on the formation energy.", "The hull is built from a list of measured and predicted phases of these elements, in the same method. Most of those were relaxed by a learned potential and then loosely by DFT, which in a few left the potential's cell as it was.", "In our tests the cohesive energies of 22 transition metals missed by 0.4 eV per atom on average, and a compound carries its elements' errors in proportion.", "The states at the Fermi level are averaged over about 0.1 eV.", "The formation energy is relative to antiferromagnetic δ-Mn (lower in r²SCAN than its usual form), fcc Au and grey Sn.", "Our list of phases has no other structure of this formula, so none was compared.", "r²SCAN puts grey tin, the reference for Sn, about 0.1 eV per atom too far below white tin, the metal (against the real difference in Mehl et al., arXiv:2010.07168). So a metal's formation energy can be about 0.1 eV too high for each Sn atom, as our fit to measured intermetallics also finds, with a wide scatter. That changes its energy above the hull only where elemental Sn is a competing phase.", "r²SCAN can give a metal moments that are too large, or that the real one lacks, and can choose the wrong order."], "values": {"formation_energy_eV_per_atom": -0.109, "energy_above_hull_meV_per_atom": 84, "cohesive_energy_eV_per_atom": 3.4, "band_gap_eV": 0.0, "states_at_fermi_level_per_eV_per_atom": 0.36, "unenhanced_sommerfeld_coefficient_mJ_per_K2_per_mol_of_atoms": 0.84, "density_g_per_cm3": 9.26, "volume_Å3_per_atom": 21.94, "magnetic_order": "antiferromagnetic", "kind_of_order_is_decided_in_this_method": true, "net_moment_μB_per_formula_unit": 0.0, "formation_energy_with_spin_orbit_eV_per_atom": -0.121, "band_gap_with_spin_orbit_eV": 0.0, "states_at_fermi_level_with_spin_orbit_per_eV_per_atom": 0.36, "dimensions_of_bonding": 3, "is_polar": false, "nearest_neighbours_Å": {"Mn–Au": 2.71, "Au–Sn": 2.84}, "neighbours": {"Mn": "2 Au at 2.71 Å and 6 Sn at 2.85 Å", "Au": "2 Mn at 2.71 Å and 6 Sn at 2.84 Å", "Sn": "3 Au at 2.84 Å and 3 Mn at 2.85 Å"}, "shortest_distances_of_other_pairs_Å": {"Sn–Sn": 3.67}, "lowest_mixture_of_other_formulas": [{"formula": "MnAuSn", "space_group": "F-43m", "share_of_atoms": 0.75, "formation_energy_eV_per_atom": -0.258, "structure_is_from": "the Materials Project"}, {"formula": "Sn", "share_of_atoms": 0.25}], "energy_above_that_mixture_meV_per_atom": 84}, "structure": {"cell": {"a": 4.327, "c": 5.414}, "sites": [["Mn", "1a", 0, 0, 0], ["Au", "1b", 0, 0, 0.5], ["Sn", "2d", "1/3", "2/3", 0.2522]], "relaxed_in": "r²SCAN", "before_relaxation": {"source": "a guess, made by putting other elements into another crystal's structure, and relaxing or resizing it with learned potentials", "space_group": "P-3m1", "cell": {"a": 4.281, "c": 5.48}, "sites": [["Mn", "1a", 0, 0, 0], ["Au", "1b", 0, 0, 0.5], ["Sn", "2d", "1/3", "2/3", 0.2528]]}}, "notes_on_the_results": {"notes": ["The relaxed crystal is itself among the listed phases, one built by analogy with a form of NiAuSn₂."]}, "run_times": {"relaxation_and_ground_state": ["The learned potential PET-OMat, first guess at the structure, which DFT may not use (4 atoms): 10 s on 4 vCPUs (AMD EPYC).", "Our DFT code, r²SCAN single point, 5 runs (spin-polarised): from 8 s (4 atoms, 135 k-points) to 13 s (8 atoms, 243 k-points, light settings) on 4 vCPUs (AMD EPYC), summing to 53 s.", "Our DFT code, r²SCAN single point, 7 runs (spin-polarised): from 9 s (8 atoms, 224 k-points, light settings) to 41 s (16 atoms, 729 k-points) on 16 vCPUs (AMD EPYC), summing to 2.1 min.", "Our DFT code, r²SCAN relaxation (4 atoms, 525 k-points, spin-polarised, 5 steps): 19 s on 4 vCPUs (AMD EPYC).", "Our DFT code, r²SCAN relaxation, 4 runs (spin-polarised, 5 steps): from 9 s (8 atoms, 243 k-points) to 31 s (4 atoms, 2,916 k-points) on 16 vCPUs, summing to 79 s.", "Our DFT code, r²SCAN single point with band energies (8 atoms, 1,458 k-points, bands at 139 k-points, spin-polarised): 34 s on 16 vCPUs (AMD EPYC).", "Our DFT code, r²SCAN single point with density of states (8 atoms, 144 k-points, 1,152-point k-mesh for the density of states, spin-polarised): 11 s on 16 vCPUs (AMD EPYC).", "Our DFT code, r²SCAN+SOC single point with density of states (8 atoms, 144 k-points, 1,152-point k-mesh for the density of states): 28 s on 16 vCPUs (AMD EPYC).", "Together these used 80 vCPU-minutes."]}}